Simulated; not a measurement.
{"title": "As(CH₃)₃(g) → As(CH₃)₂* + CH₃*, at two bonded surface atoms (bare Ga and bare P) on GaP(110)", "sort": "dissociative adsorption", "process": "epitaxy on GaP from the vapour, or its doping, pretreatment or contamination", "equation": "As(CH₃)₃(g) → As(CH₃)₂* + CH₃*", "surface": "GaP(110): unreconstructed, and the face of cleavage rather than the usual one of growth. It is clean. The site is two bonded surface atoms (Ga and P), which are bare. In the equation, * marks a group on the surface.", "molecules": ["trimethylarsine"], "series": [{"series": "dissociative adsorption, as the reaction changes (crystal: GaP; face: (110); cover of the other sites: none; at two bonded surface atoms (bare Ga and bare P))", "what_changes": "the reaction", "here": "As(CH₃)₃(g) → As(CH₃)₂* + CH₃*"}, {"series": "dissociative adsorption, as the crystal changes (reaction: As(CH₃)₃(g) → As(CH₃)₂* + CH₃*; face: (110); cover of the other sites: none; site: two bonded surface atoms)", "what_changes": "the crystal", "here": "GaP, at two bonded surface atoms (bare Ga and bare P)"}], "method": {"slab": "The slab has 5 atomic layers, and was built at the bulk's r²SCAN+rVV10 lattice constants. Its lowest layer is held, as is the underside's ending of H. The top's reconstruction and cover were chosen, and weren't tested against others. For this record DFT relaxed all but the 24 held atoms of the slab's 72 (Ga₃₀P₃₀H₁₂), in a periodic cell of 11.53 by 10.87 Å at 90° (1.25 nm²) that is 27.5 Å high. Any DFT that went into making the slab beforehand, as for its lattice constants, was done in our DFT code, another plane-wave PAW code.", "dft": "Plane-wave PAW DFT in VASP 6.6.1, with a cutoff of 500 eV, a 2×2 mesh of k-points shifted from Γ by 0.5 and 0.5 of a step, Gaussian smearing of 0.02 eV and a dipole correction. Each gas is one molecule in a box, at the same cutoff. The PAW datasets are VASP's As_d, C_GW_new, Ga_d, H_GW and P_h, whose projectors are applied in real space on slabs. Structures were converged on r²SCAN+rVV10's own forces, to 0.03 eV/Å unless a doubt says otherwise, by our optimiser, in which a learned potential only chooses the next point. Each energy is then a single point from a fresh start, with its total moment held at a whole number. Where a closed shell on a slab had orbitals that polarise easily, or a narrow gap, a start with opposed moments was tried too, and a triplet if that won, if the gap was narrow or, in r²SCAN+rVV10, if one atom had filled and empty levels close together. A molecule with a small gap was tried at other total moments. Other methods began from r²SCAN+rVV10's moments, and on a slab kept an open shell's total. The lowest state is given, and that search can miss a lower one. The values in HSE06-D3(BJ), rev-vdW-DF2 and RPBE are such single points on r²SCAN+rVV10's structures, and not those methods' own minima or saddles. RPBE has no dispersion term, so can put a state that dispersion binds, as it does a large adsorbed molecule, far too high. Short launches in RPBE start each run, seed its spins, and print the charges of r²SCAN+rVV10's orbitals, which they then hold still. Their energies and forces, of which VASP can warn, aren't used.", "search": "Paths were searched with the potential PET-MAD (PET-MAD-S 1.6, learned from r²SCAN without spin), with D3(BJ) added. From 2 choices of reacting atoms it relaxed 104 poses with the bonds half made, tried to climb from 17 of them to saddles, and drove the bonds from 10 other starts, and found 20 paths, repeats included. The choices were of these sorts: As(CH₃)₂ goes to the Ga atom and CH₃ to the P atom; As(CH₃)₂ goes to the P atom and CH₃ to the Ga atom. 3 of the lowest paths were then tried in DFT. The record gives one that runs downhill from the gas if there is one, and otherwise the lowest, preferring those without side reactions. Each saddle has a negative curvature in DFT, and was followed down on both sides. A lower path, or another reaction altogether, may exist. Any barrier between the gas and the path's start wasn't searched for in DFT.", "zero_point_terms": "They are harmonic, from the vibrations of 19 atoms at and around the reacting bonds, with all the others held. Each is for r²SCAN+rVV10's own states, and needn't suit a method whose value is between others. DFT's are from central differences of 0.03 Å, which soften the turning of an X–H, so that a free H₂'s or HF's reads up to about 200i cm⁻¹. "}, "known_errors": ["This sort of step missed our check against measurements. Against 3 measured activation energies of hydrides' and HCl's sticking on Si(001) and Ge(001), with zero-point terms added and the lowest of our mechanisms for each, r²SCAN+rVV10 was off by 0.33 eV on average (98% of their mean size), and too low in each. On the same structures the error was 0.26 eV (77%) in HSE06-D3(BJ), 0.21 eV (62%) in rev-vdW-DF2, 0.19 eV (57%) in RPBE. An apparent activation energy of sticking is only a rough measure of the saddle's energy from the gas. These checks, and any counts of repeated searches, are from calculations in our DFT code, another code. On our DFT code's structures for 81 cases, VASP's barriers and energies differed from that code's by a mean 0.016 eV in r²SCAN+rVV10 (1.4% of their mean size), by 0.009 eV or less in HSE06-D3(BJ) and RPBE (under 1%), and by 0.031 eV in rev-vdW-DF2 (3%). In the 38 quickest of 64 cases that were repeated whole, r²SCAN+rVV10's values differed by a median 0.013 eV (1%). But three of those searches ended with another path or site, and had values up to fourfold, or 1.5 eV, apart.", "In 94 random steps of this kind, a second search with two to four times the tries found a path more than 0.1 eV lower, or one with no barrier, in 6, where barriers averaged 1.0 eV. Six slower ones hadn't ended, and neither search can find a mechanism that wasn't among its routes.", "In our DFT code, a finer k-mesh moved barriers and reaction energies by under 0.01 eV on average (under 1%), and by 0.17 eV at most.", "Energies are electronic ones, extrapolated to no smearing, with no zero-point, thermal or entropy terms and no spin–orbit coupling. They hold for this slab and coverage, and the slab's size wasn't varied for this case."], "doubts": ["Some of these results are doubtful; see the notes after them."], "reacting_bonds": {"site_and_mechanism": "As(CH₃)₂ goes to the P atom and CH₃ to the Ga atom", "bonds_to_form": ["As73–P2", "C74–Ga5"], "bonds_to_break": ["As73–C74"]}, "outcome": "One saddle was found on the path.", "values": [{"quantity": "barrier", "definition": "The energy of the saddle less that of the adsorbed complex. The path itself starts 0.94 eV above the latter, and no barrier between those two was calculated.", "eV": {"r²SCAN+rVV10": 2.54, "HSE06-D3(BJ)": 2.68, "rev-vdW-DF2": 2.32, "RPBE": 2.33}, "agreement": "The slab's 3 methods with dispersion span 0.36 eV, or 14% of r²SCAN+rVV10's value.", "zero_point_term_to_add_eV": {"r²SCAN+rVV10": -0.09}}, {"quantity": "saddle's energy from the gas", "definition": "The energy of the saddle less that of the reactants apart. It's negative where the saddle lies below the gas's level.", "eV": {"r²SCAN+rVV10": 1.26, "HSE06-D3(BJ)": 1.19, "rev-vdW-DF2": 1.23, "RPBE": 2.07}, "agreement": "The slab's 3 methods with dispersion agree on the sign, and span 0.07 eV, or 6% of r²SCAN+rVV10's value. RPBE, without dispersion, has the same sign as r²SCAN+rVV10.", "zero_point_term_to_add_eV": {"r²SCAN+rVV10": -0.04}}, {"quantity": "reverse barrier", "definition": "The energy of the saddle less that of the path's end.", "eV": {"r²SCAN+rVV10": 2.52, "HSE06-D3(BJ)": 2.69, "rev-vdW-DF2": 2.36, "RPBE": 2.1}, "agreement": "The slab's 3 methods with dispersion span 0.33 eV, or 13% of r²SCAN+rVV10's value.", "zero_point_term_to_add_eV": {"r²SCAN+rVV10": -0.05}}, {"quantity": "adsorption energy", "definition": "The energy of the adsorbed complex less that of the reactants apart. It's negative where the gas binds, before it reacts. Only places near the reacting sites were searched.", "eV": {"r²SCAN+rVV10": -1.28, "HSE06-D3(BJ)": -1.49, "rev-vdW-DF2": -1.09, "RPBE": -0.26}, "agreement": "The slab's 3 methods with dispersion agree on the sign, and span 0.40 eV, or 31% of r²SCAN+rVV10's value. RPBE, without dispersion, has the same sign as r²SCAN+rVV10.", "zero_point_term_to_add_eV": {"r²SCAN+rVV10": 0.05}}, {"quantity": "reaction energy", "definition": "The energy of the path's end less that of the reactants apart. It's negative where the step releases energy. The product is the minimum in which this path ends, and may not be the lowest.", "eV": {"r²SCAN+rVV10": -1.26, "HSE06-D3(BJ)": -1.51, "rev-vdW-DF2": -1.12, "RPBE": -0.03}, "agreement": "The slab's 3 methods with dispersion agree on the sign, and span 0.39 eV, or 31% of r²SCAN+rVV10's value.", "zero_point_term_to_add_eV": {"r²SCAN+rVV10": 0.01}}], "rate_constants": {"about": "log₁₀ of rates in s⁻¹ over one saddle at one site, by harmonic transition-state theory. Each takes its method's energies, and r²SCAN+rVV10's quantum vibrations of the atoms that the zero-point terms cover, with those under 50 cm⁻¹ raised to that. The spread is that of the methods with dispersion. It isn't the whole error, since tunnelling, other paths, anharmonic motion and the other atoms' entropy are left out. None is given where a barrier is too low for the theory, or from a molecule that the method binds by under 3kT. They haven't been checked against measurements, and aren't rates of growth or etching.", "tables": [{"of": "From the gas over the saddle. It's for a free site and an ideal gas at 1 Torr, and holds while adsorbed molecules mostly desorb again. None is given where they would mostly fill the site.", "rates": [{"celsius": 400, "log10_per_second": {"r²SCAN+rVV10": -8.3, "HSE06-D3(BJ)": -7.7, "rev-vdW-DF2": -8.1, "RPBE": -14.4}, "spread_in_decades": 0.6}, {"celsius": 550, "log10_per_second": {"r²SCAN+rVV10": -6.5, "HSE06-D3(BJ)": -6.0, "rev-vdW-DF2": -6.3, "RPBE": -11.4}, "spread_in_decades": 0.5}, {"celsius": 700, "log10_per_second": {"r²SCAN+rVV10": -5.1, "HSE06-D3(BJ)": -4.8, "rev-vdW-DF2": -5.0, "RPBE": -9.4}, "spread_in_decades": 0.3}]}, {"of": "From the adsorbed complex over the saddle. The molecule can desorb instead, so this doesn't rank gases by how readily they react.", "rates": [{"celsius": 400, "log10_per_second": {"r²SCAN+rVV10": -5.6, "HSE06-D3(BJ)": -6.6, "rev-vdW-DF2": -3.9, "RPBE": -3.9}, "spread_in_decades": 2.7}, {"celsius": 550, "log10_per_second": {"r²SCAN+rVV10": -2.2, "HSE06-D3(BJ)": -3.0, "rev-vdW-DF2": -0.8, "RPBE": null}, "spread_in_decades": 2.2}, {"celsius": 700, "log10_per_second": {"r²SCAN+rVV10": 0.2, "HSE06-D3(BJ)": -0.5, "rev-vdW-DF2": 1.3, "RPBE": null}, "spread_in_decades": 1.8}]}, {"of": "Backwards from the path's end over the saddle.", "rates": [{"celsius": 400, "log10_per_second": {"r²SCAN+rVV10": -6.1, "HSE06-D3(BJ)": -7.4, "rev-vdW-DF2": -4.9, "RPBE": -3.0}, "spread_in_decades": 2.5}, {"celsius": 550, "log10_per_second": {"r²SCAN+rVV10": -2.7, "HSE06-D3(BJ)": -3.7, "rev-vdW-DF2": -1.7, "RPBE": -0.1}, "spread_in_decades": 2.0}, {"celsius": 700, "log10_per_second": {"r²SCAN+rVV10": -0.3, "HSE06-D3(BJ)": -1.2, "rev-vdW-DF2": 0.5, "RPBE": 1.8}, "spread_in_decades": 1.7}]}]}, "notes": ["HSE06-D3(BJ)'s exact exchange is on VASP's coarser grid (PRECFOCK = Fast). "], "states": {"about": "All of these are r²SCAN+rVV10's, unless a key names another method. An atom's number is its place in the cell, and a bonded neighbour is any atom within about 1.3 times the sum of the covalent radii, which at a saddle can be a mere contact. Energies count from the surface before the step, with any arriving gas far away. An imaginary wavenumber is from DFT's curvature along a direction that the optimiser's model gave, so its size is roughly a lower limit. A slab's gap and edges are those of the whole thin slab at its k-points, surface states and underside included, so they aren't the material's own. Those points omit Γ, so they can overstate even the slab's gap, and serve only to compare states. Where a molecule has no bound empty level, its LUMO is a state of its box. The dipole is the whole cell's, and is positive where its positive end is on top. Bader's charges are from VASP's smooth valence density, in basins that critic2 found, and in tests lay up to 0.23 e from those of our DFT code (about 6% of Si's, and 10% of H's). ", "in_order": [{"state": "the surface before the step", "is": "a minimum", "bonded_neighbours_Å": {"P2": "Ga5 2.31, Ga4 2.31, Ga14 2.37", "Ga5": "P2 2.31, P3 2.31, P17 2.32"}, "bader_charges_e": {"P2": -0.76, "Ga5": 0.8}, "gap_eV": {"r²SCAN+rVV10": 1.87, "HSE06-D3(BJ)": 2.34}, "band_edges_from_the_vacuum_eV": {"r²SCAN+rVV10": {"highest_filled": -5.79, "lowest_empty": -3.92}, "HSE06-D3(BJ)": {"highest_filled": -6.03, "lowest_empty": -3.69}}, "dipole_e_Å": -0.24}, {"state": "the arriving gas", "is": "a molecule of AsC₃H₉", "lengths_Å": {"As73–C74": 1.97}, "bonded_neighbours_Å": {"As73": "C82 1.97, C78 1.97, C74 1.97", "C74": "H75 1.09, H77 1.09, H76 1.09, As73 1.97"}, "bader_charges_e": {"As73": 0.86, "C74": -0.27}, "homo_lumo_gap_eV": {"r²SCAN+rVV10": 5.53, "HSE06-D3(BJ)": 5.68}}, {"state": "the adsorbed complex", "is": "a minimum off the path, the lowest that was found with the gas whole, which may lie at another site", "energy_eV": -1.28, "lengths_Å": {"As73–C74": 1.95, "As73–Ga5": 2.57, "As73–P2": 3.51}, "bonded_neighbours_Å": {"P2": "Ga4 2.30, Ga14 2.34, Ga5 2.36", "Ga5": "P17 2.35, P3 2.36, P2 2.36, As73 2.57", "As73": "C78 1.94, C82 1.94, C74 1.95, Ga5 2.57", "C74": "H75 1.09, H77 1.09, H76 1.09, As73 1.95"}, "bader_charges_e": {"P2": -0.82, "Ga5": 0.81, "As73": 0.87, "C74": -0.34, "sum over the atoms from the gas": 0.22}, "gap_eV": {"r²SCAN+rVV10": 1.91, "HSE06-D3(BJ)": 2.38}, "dipole_e_Å": 0.49, "other_bonds_since_the_reactants": "Ga5–As73 formed"}, {"state": "the path's start", "is": "a minimum", "energy_eV": -0.35, "lengths_Å": {"As73–P2": 3.82, "C74–Ga5": 3.16, "As73–C74": 1.97}}, {"state": "the saddle", "is": "a saddle", "energy_eV": 1.26, "lengths_Å": {"As73–P2": 2.92, "C74–Ga5": 2.09, "As73–C74": 2.74}, "angles_deg": {"C74–As73–P2": 72, "As73–C74–Ga5": 79}, "bonded_neighbours_Å": {"P2": "Ga4 2.29, Ga14 2.34, Ga5 2.34, As73 2.92", "Ga5": "C74 2.09, P2 2.34, P3 2.35, P17 2.37", "As73": "C82 1.96, C78 1.97, P2 2.92", "C74": "H77 1.09, H76 1.09, H75 1.10, Ga5 2.09"}, "bader_charges_e": {"P2": -0.82, "Ga5": 0.96, "As73": 0.9, "C74": -0.41, "sum over the atoms from the gas": 0.05}, "gap_eV": {"r²SCAN+rVV10": 0.93, "HSE06-D3(BJ)": 1.41}, "dipole_e_Å": 0.5}, {"state": "the path's end", "is": "a minimum", "energy_eV": -1.26, "lengths_Å": {"As73–P2": 2.35, "C74–Ga5": 1.97, "As73–C74": 4.5}, "bonded_neighbours_Å": {"P2": "As73 2.35, Ga4 2.36, Ga14 2.37, Ga5 2.45", "Ga5": "C74 1.97, P3 2.36, P17 2.38, P2 2.45", "As73": "C78 1.96, C82 1.97, P2 2.35", "C74": "H75 1.09, H77 1.09, H76 1.09, Ga5 1.97"}, "bader_charges_e": {"P2": -0.7, "Ga5": 0.99, "As73": 0.65, "C74": -0.28, "sum over the atoms from the gas": -0.18}, "gap_eV": {"r²SCAN+rVV10": 1.88, "HSE06-D3(BJ)": 2.35}, "dipole_e_Å": 0.2}]}, "structures": {"about": "Positions in Å of the reacting groups and the atoms that hold them, with the vacuum along +z. The slab is periodic in its plane, so two bonded atoms may be printed a cell apart. The minima and saddles are r²SCAN+rVV10's.", "the path's start": "P2 3.85 1.13 15.17; P3 7.70 1.13 15.17; Ga4 1.93 2.27 14.56; Ga5 5.78 2.28 14.60; Ga14 3.85 -0.05 13.11; P17 5.77 4.01 13.05; As73 5.03 2.75 18.42; C74 5.85 4.07 17.20; H75 5.29 4.08 16.26; H76 5.79 5.08 17.61; H77 6.90 3.82 17.01; C78 5.69 3.58 20.08; H79 5.24 3.08 20.94; H80 6.77 3.46 20.13; H81 5.44 4.64 20.11; C82 3.25 3.58 18.43; H83 2.67 3.18 19.26; H84 3.32 4.67 18.53; H85 2.73 3.34 17.50", "the saddle": "P2 3.84 1.23 15.00; P3 7.71 1.14 15.16; Ga4 1.86 2.30 14.55; Ga5 5.80 2.50 14.94; Ga14 3.83 -0.08 13.07; P17 5.78 4.00 13.09; As73 5.19 0.98 17.58; C74 5.49 3.57 16.71; H75 5.13 4.42 16.11; H76 4.70 3.44 17.45; H77 6.42 3.83 17.20; C78 6.22 1.86 19.02; H79 6.26 1.09 19.80; H80 7.23 2.06 18.68; H81 5.75 2.76 19.42; C82 3.45 1.17 18.47; H83 3.57 0.79 19.49; H84 3.13 2.21 18.52; H85 2.71 0.59 17.92", "the path's end": "P2 3.93 1.26 14.91; P3 7.69 1.12 15.18; Ga4 1.81 2.25 14.60; Ga5 5.92 2.68 15.09; Ga14 3.87 -0.07 12.96; P17 5.78 3.98 13.10; As73 4.29 -0.54 16.38; C74 5.71 3.72 16.76; H75 6.29 4.64 16.69; H76 4.66 3.98 16.92; H77 6.08 3.14 17.61; C78 4.94 0.40 17.97; H79 4.91 -0.32 18.79; H80 5.96 0.72 17.80; H81 4.30 1.26 18.21; C82 2.48 -0.94 17.05; H83 2.56 -1.84 17.67; H84 2.10 -0.11 17.64; H85 1.79 -1.12 16.23"}, "notes_on_the_results": {"doubts": ["The path's start lies 0.94 eV above the adsorbed complex. No path up to it was converged, so a higher saddle may lie there. Or a much easier way may start from that complex."]}, "run_times": ["relaxations with the learned potential PET-MAD and D3(BJ) (72 atoms): 32 s on 8 vCPUs (AMD EPYC).", "search for the step's paths with the learned potential PET-MAD and D3(BJ) (85 atoms): 1,945 s on 16 vCPUs (AMD EPYC).", "r²SCAN+rVV10 relaxation in VASP, with the learned potential PET-MAD choosing the steps, 3 runs (72 to 85 atoms): 730 to 1,881 s each on 32 vCPUs (AMD EPYC, Intel Xeon).", "r²SCAN+rVV10 single point in VASP, after a rough start in RPBE, 6 runs (72 to 85 atoms): 635 to 1,987 s each on 32 vCPUs (AMD EPYC, Intel Xeon).", "r²SCAN+rVV10 relaxation of a molecule in VASP, with the learned potential PET-MAD choosing the steps (13 atoms): 165 s on 8 vCPUs (AMD EPYC).", "r²SCAN+rVV10 single point of a molecule in VASP, after a rough start in RPBE (13 atoms): 160 s on 8 vCPUs (AMD EPYC).", "r²SCAN+rVV10 search for saddles and their ends in VASP, with the learned potential PET-MAD choosing the steps (85 atoms): 14,751 s on 32 vCPUs (AMD EPYC).", "rev-vdW-DF2 single point of a molecule in VASP, after a rough start in RPBE (13 atoms): 93 s on 8 vCPUs (Intel Xeon).", "RPBE single point of a molecule in VASP, after a rough start in RPBE (13 atoms): 38 s on 8 vCPUs (Intel Xeon).", "HSE06-D3(BJ) single point of a molecule in VASP, after a rough start in RPBE (13 atoms): 49 s on 8 vCPUs (Intel Xeon).", "rev-vdW-DF2 single point in VASP, after a rough start in RPBE, 4 runs (72 to 85 atoms): 265 to 885 s each on 32 vCPUs (AMD EPYC, Intel Xeon).", "RPBE single point in VASP, after a rough start in RPBE, 4 runs (72 to 85 atoms): 210 to 712 s each on 32 vCPUs (AMD EPYC).", "HSE06-D3(BJ) single point in VASP, after a rough start in RPBE, 4 runs (72 to 85 atoms): 1,958 to 9,002 s each on 32 vCPUs (AMD EPYC, Intel Xeon).", "r²SCAN+rVV10 force constants by finite differences in VASP, 4 runs (72 to 85 atoms): 5,580 to 33,761 s each on 32 vCPUs (AMD EPYC, Intel Xeon).", "r²SCAN+rVV10 force constants by finite differences in VASP (13 atoms): 3,228 s on 8 vCPUs (Intel Xeon)."]}